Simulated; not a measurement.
{"formula": "ErMoO4Cl", "space_group": "C2/m", "property": "point defect", "of": {"defect": "Mg on Er's site"}, "method": {"name": "r²SCAN supercell at one k-point, searched from several starting structures in PBEsol, corrected for its size, and set against HSE06's band edges", "program": "VASP 6.6.1, with our DFT code for the band edges and the permittivity, and pydefect 0.10.1 for the correction", "known_error": "Twenty-four acceptors' levels were 0.26 eV from measured ones on average, and mostly too deep; formation energies were 0.5 eV off for Schottky and Frenkel pairs, nearly all in halides, and a like calculation of neutral oxygen vacancies was 0.8 eV off."}, "notes": ["Charges from +1 to −1 were calculated, in a supercell of 56 atoms whose images lie 9.9 Å apart. There, at one mean-value k-point, away from Γ, VASP relaxed ten defect structures with PBEsol, and then, with r²SCAN, the best at each charge that the defect held. A relaxation stops, often at its first step in the second functional, once it is predicted to gain under 4 meV more in the first or 8 meV in the second, and that gain is counted. One that runs out of steps may have up to 50 meV left. The size correction (after Kumagai and Oba) uses a static permittivity of 8.2 to 10.2 by axis.", "Aligned by the mean electrostatic potential, HSE06's valence-band top lies 0.51 eV below r²SCAN's, and its conduction-band bottom 0.34 eV above r²SCAN's, whose gap is 2.91 eV with the supercell's settings. The 4f electrons of Er are held in the core, so any band edge, level or trapping that they would bring is left out. Unless it is said below, a deep level stays put while those edges move, so its depth changes by that edge's shift.", "The remaining notes are on the crystal's structure and ground state.", "Er is calculated as trivalent, with its 4f electrons held in the core, so their moment and levels are left out. Its PAW file is pslibrary's, regenerated with an added f projector that was set by agreement with VASP.", "The gap in r²SCAN is usually too narrow, but the 4f levels that are left out, above all Pr's and Tb's, can really lie inside a wide gap, and make the real one narrower still."], "caution": "Some of these results are doubtful; see the notes after them.", "values": {"host_band_gap_eV": 3.76, "stable_charges": [1, 0, -1], "transition_levels": [{"charges": "+1/0", "above_valence_band_eV": 0.29, "below_conduction_band_eV": 3.47}, {"charges": "0/-1", "above_valence_band_eV": 1.08, "below_conduction_band_eV": 2.68}], "formation_energy_with_fermi_level_at_valence_band_top_eV": {"+1": 1.85, "0": 2.15, "-1": 3.23}, "formation_energy_with_fermi_level_in_mid_gap_eV": 1.35, "growth_for_these_energies": {"favours_the_defect": "most", "chemical_potentials_from_elements_at_0_K_eV": {"Mg": -4.09, "Er": -7.22}, "in_equilibrium_with": ["Cl₂ gas at 1000 K and 1 bar", "solid MgMoO₄ from the Materials Project"]}, "unpaired_electrons_outside_4f_shells": {"+1": 0, "0": 1, "-1": 0}, "capture_of_a_carrier": {"charge_before": 0, "captures": "electron", "zero_phonon_line_eV": 2.68, "relaxation_energy_eV": 1.36, "mean_phonon_energy_meV": 36, "huang_rhys_factor": 38.2, "classical_barrier_to_nonradiative_capture_eV": 0.32, "emission_peak_if_radiative_eV": 1.32, "emission_width_at_300_K_eV": 0.67}}, "structure": {"cell": {"a": 10.157, "b": 7.162, "c": 6.785, "beta": 107.41}, "sites": [["Er", "4i", 0.2229, 0, 0.1105], ["Mo", "4i", 0.3626, 0, 0.7314], ["O", "4i", 0.2954, 0, 0.4636], ["O", "4i", 0.4569, 0, 0.1989], ["O", "8j", 0.2006, 0.309, 0.1534], ["Cl", "4i", 0.0093, 0, 0.7645]], "relaxed_in": "r²SCAN", "starting_structure": "a calculated one from the Materials Project"}, "ground_state": {"method": "r²SCAN", "program": "our DFT code", "energy_above_hull_meV_per_atom": 0, "magnetic_order_without_4f_moments": "none"}, "notes_on_the_results": {"notes": ["At a charge of −1, it has 4 O at 2.07 to 2.25 Å and 2 Cl at 2.62 Å, where Er had 6 O at 2.25 to 2.55 Å and 2 Cl at 2.68 to 2.74 Å (of which 2 O are now 3.08 Å away), and lies 0.3 Å off the site. At a charge of 0, with one unpaired electron and 91% of the atoms' spin on two Cl, it has 4 O at 1.99 to 2.13 Å and 2 Cl at 2.61 to 2.74 Å, where Er had 6 O at 2.25 to 2.55 Å and 2 Cl at 2.68 to 2.74 Å (of which 2 O are now 2.98 Å away), and lies 0.4 Å off the site. At a charge of +1, it has 4 O at 1.92 to 2.13 Å and 2 Cl at 2.61 to 2.85 Å, where Er had 6 O at 2.25 to 2.55 Å and 2 Cl at 2.68 to 2.74 Å (of which 2 O are now 2.92 Å away), and lies 0.6 Å off the site, and one Cl atom has moved 1.0 Å towards the defect's site, and two Cl have formed a bond of 2.01 Å.", "At a charge of 0 the defect can capture an electron from the conduction-band bottom, which frees 2.68 eV. The atoms then move, by 4.5 amu^½ Å in mass-weighted distance, and give 1.36 eV to phonons, so the emission peaks at 1.32 eV. Of that relaxation, 0.32 eV is the correction for the cell's size, mostly for the ions' polarisation beyond it. The motion and its forces are only those within the cell. By the forces that set off that motion, the phonons' mean energy is 36 meV, and so the Huang–Rhys factor is 38. That makes the band 0.52 eV wide at half its height in the cold, and 0.67 eV at 300 K. The two states' parabolas cross 0.32 eV up, which is the classical barrier to capture without light. Any error in HSE06's gap passes into these energies. Stiff modes rule the phonons' mean energy, so the Huang–Rhys factor is a lower bound. The electron is taken from its band's edge, though by this method it first traps itself in this crystal, by 0.76 eV, which would lower the zero-phonon line by as much. In our tests in GaN, this method's emission peaks were 0.15 to 0.9 eV too low.", "Cl₂ and O₂ are taken as no richer than at 1000 K and 1 bar, and all else is at 0 K. With the Fermi level less than 0.53 eV below the conduction-band bottom its energy is below zero, so it would form until it had pushed the Fermi level back.", "The level (+1/0) lies inside r²SCAN's own valence band, and would leave the gap if it moved with that edge to HSE06's. By this method, the last hole at a charge of +1 is bound hardly more deeply, if at all, than one that traps itself in the perfect crystal, which gains 0.87 eV with its self-interaction avoided. So it may belong or pass to the host, and that charge may not be stable. This Mg has no valence electron left to give once the defect's charge is −1, so at +1 the further holes are on the host's atoms. Only the nearest neighbours are listed, so longer bonds may be left out. In such a compound of Mo, HSE06's gap may be too wide as well as too narrow, and the levels' depths err with it. The edges' error also passes into the formation energies of charged states, and of those with a shallow or localised carrier."]}, "run_times": {"this_property": ["Our DFT code, r²SCAN single point (14 atoms, 48 k-points): 9 s on 4 vCPUs (AMD EPYC).", "Our DFT code, HSE06 single point with band energies (14 atoms, 48 k-points, bands at 5 k-points): 2.3 min on 16 vCPUs (AMD EPYC).", "Our DFT code, r²SCAN single point with band energies (14 atoms, 84 k-points, bands at 4 k-points): 12 s on 4 vCPUs (AMD EPYC).", "Our DFT code, r²SCAN DFPT Γ-point phonons, permittivity and Born charges with their ground state (14 atoms, 48 k-points): 4.8 min on 16 vCPUs (AMD EPYC).", "pydefect, finite-size charge corrections, 11 runs: 2 to 3 s each on 4 vCPUs (AMD EPYC), summing to 29 s.", "Its runs, timed or not, include those on the perfect crystal, and any on an element, but not those behind its hull of competing phases."]}}